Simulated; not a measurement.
{"formula": "Sr2ZnGe2OS6", "space_group": "P-42_1m", "property": "orbital make-up of the electronic states", "method": {"name": "r²SCAN, with Löwdin's projections of the states", "program": "our DFT code", "known_error": "In our tests on 61 crystals, our DFT code and VASP agreed within 0.05 eV on a centre and 1 point on a share nine times in ten, but another choice of orbitals often changes a share by 10 to 60% of itself, and typically moves a centre by 0.1 eV, or by 0.3 for an early metal's d and 0.7 for a metal's p."}, "notes": ["Our DFT code projects the states on free atoms' orbitals, made orthogonal by Löwdin's method, and our own script averages over energy, so counts and shares are approximate.", "A shell's centre is the mean energy of the middle 80% of its filled states, over all its element's atoms, and its marks are the means around their 10% and 90% points. Its count includes its share of the bonds, so a formally empty shell has one too.", "In our tests against measurement (in arXiv:1505.05245 and arXiv:2007.11150), r²SCAN put the d states of Zn and Cd 1.6 to 3.2 eV too high.", "Energies are from the valence-band top, and states are counted down to −12 eV, or −17 for Zn 3d and Ge 4s. A shell may have gaps between its marks, so its centre is a mean and needn't be a level. Weight in a distant band can pull a mark far out, and the centre too.", "The shares of the highest filled and the lowest empty state are means over any states that are degenerate with them. Those within 0.3 eV can differ, since a flatter band nearby can outweigh that state.", "The rest of the states lies in shells that aren't named, such as most elements' outer s, or in no orbital, as between the atoms. Most metals' empty p shells aren't projected on, so their neighbours' counts and shares take in part of that weight.", "The empty d shell of Sr is projected on for the shares, and not for the counts.", "The d shell of Sr is wide enough to take in part of the neighbours' states, so its weight in the filled states can be too high.", "The remaining notes are on the crystal's structure and ground state.", "The gap in r²SCAN is typically 20 to 30% too narrow, by our tests."], "caution": "Some of these results are doubtful; see the notes after them.", "values": {"filled_shells": {"Zn 3d": {"electrons_per_atom": 10.0, "centre_eV": -5.64, "lower_mark_eV": -5.9, "upper_mark_eV": -4.8}, "Ge 4s": {"electrons_per_atom": 1.0, "centre_eV": -9.39, "lower_mark_eV": -13.2, "upper_mark_eV": -5.2}, "Ge 4p": {"electrons_per_atom": 1.8, "centre_eV": -5.52, "lower_mark_eV": -11.7, "upper_mark_eV": -2.0}, "O 2p": {"electrons_per_atom": 5.0, "centre_eV": -3.77, "lower_mark_eV": -7.2, "upper_mark_eV": -1.5}, "S 3p": {"electrons_per_atom": 4.9, "centre_eV": -1.61, "lower_mark_eV": -4.4, "upper_mark_eV": -0.3}}, "shares_within_0.3_eV_of_the_valence_band_top_percent": {"S 3p": 91, "Sr 4d": 4, "O 2p": 1, "Zn 3d": 1, "Ge 4p": 1, "the rest": 2}, "shares_within_0.3_eV_of_the_conduction_band_bottom_percent": {"Ge 4s": 33, "S 3p": 29, "Sr 4d": 11, "Ge 4p": 3, "O 2p": 2, "the rest": 22}, "shares_of_the_highest_filled_state_percent": {"S 3p": 94, "Zn 3d": 2, "Sr 4d": 2, "the rest": 2}, "shares_of_the_lowest_empty_state_percent": {"Ge 4s": 31, "S 3p": 21, "Sr 4d": 14, "Ge 4p": 2, "O 2p": 1, "the rest": 30}}, "structure": {"cell": {"a": 9.443, "c": 6.205}, "sites": [["Sr", "4e", 0.1584, 0.6584, 0.4998], ["Zn", "2a", 0, 0, 0], ["Ge", "4e", 0.3735, 0.8735, 0.0768], ["O", "2c", 0, 0.5, 0.8047], ["S", "4e", 0.3658, 0.8658, 0.7306], ["S", "8f", 0.0625, 0.1759, 0.7568]], "relaxed_in": "r²SCAN", "starting_structure": "a measured one from the Crystallography Open Database"}, "ground_state": {"method": "r²SCAN", "program": "our DFT code", "energy_above_hull_meV_per_atom": 0, "magnetic_order": "none"}, "notes_on_the_results": {"notes": ["What a shell has below the lowest energy that is counted, as in the 2s bands of N, O and F, is left out, so its count can be short. That limit may run through a band here, so the marks and centres of Ge 4p may depend on it."]}, "run_times": {"this_property": ["Our DFT code, r²SCAN single point with density of states, 2 runs (24 atoms, 36 k-points, 324-point k-mesh for the density of states): 46 to 67 s each on 16 vCPUs (AMD EPYC).", "Of these, the runs added for the analysis of the shells (methods run: r²SCAN) used 12 vCPU-minutes.", "Of these, the runs added for the analysis of the band edges (methods run: r²SCAN) used 18 vCPU-minutes.", "A calculation may also rest on runs that weren't added for it."]}}